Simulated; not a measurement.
{"formula": "K3BP2", "space_group": "C2/c", "property": "surface energy and band edges", "of": {"face": "(1 1 -1)", "termination": "K, with P at 0.80 Å beneath it as cut"}, "method": {"name": "r²SCAN+rVV10 on a slab, with HSE06 for the band edges that are marked so", "program": "dft", "known_error": "In our tests on ten faces, ionisation energies were on average 0.4 eV off in HSE06 and 0.8 in r²SCAN, and up to 1.1 and 1.7 too low (MgO), and seven faces' affinities 0.3 and 0.4 eV off on average, and up to 0.9 and 1.2; the surface energy is untested."}, "notes": ["The cut breaks 13.5 K–P (3.28 to 3.43 Å) bonds per nm², besides 11.8 K–K (4.01 to 4.16 Å) contacts, for the two new faces together.", "The slab is bare and stoichiometric. A learned potential (PET-OMat) chose its cut and starting positions, from which r²SCAN+rVV10 relaxed it, with its middle held. A reconstruction may have been missed.", "The remaining notes are on the crystal's structure and ground state.", "The gap in r²SCAN+rVV10 is typically 20 to 30% too narrow, by our tests."], "values": {"surface_energy_J_per_m2": 0.32, "ionisation_energy_eV": 3.15, "electron_affinity_eV": 1.17, "ionisation_energy_hse06_eV": 3.34, "electron_affinity_hse06_eV": 0.93, "gap_at_face_eV": 1.98, "tensile_surface_stress_averaged_over_directions_N_per_m": 0.2, "outer_atoms_move_out_from_slab_middle_A": {"K": -0.3}}, "structure": {"cell": {"a": 9.245, "b": 8.787, "c": 8.996, "beta": 111.52}, "sites": [["K", "4e", 0, 0.152, 0.25], ["K", "8f", 0.2049, 0.4492, 0.9829], ["B", "4e", 0, 0.7826, 0.25], ["P", "8f", 0.1279, 0.2217, 0.6443]], "relaxed_in": "r²SCAN+rVV10", "starting_structure": "a measured one from the Crystallography Open Database", "slab": {"atoms": 36, "thickness_A": 17.2, "surface_cell": {"a": 6.38, "b": 9.54, "gamma": 77.5}}}, "ground_state": {"method": "r²SCAN+rVV10", "program": "dft", "energy_above_hull_meV_per_atom": 0, "magnetic_order": "none"}, "run_times": {"this_property": ["The learned potential PET-OMat, first guess at the structure, which DFT may not use (12 atoms): 9 s on 4 vCPUs (AMD EPYC).", "The learned potential PET-OMat, screening and relaxations of candidate slabs, 3 runs (at most 128 atoms): from 36 s (1 face) to 5.4 min (16 faces) on 16 vCPUs, summing to 6.8 min.", "r²SCAN+rVV10 relaxation in a fixed cell (24 atoms, 6 k-points, cell with vacuum, 5 steps): 41 s on 4 vCPUs (Intel Xeon 6975P-C).", "r²SCAN+rVV10 single point, 4 runs: from 7 s (12 atoms, 48 k-points) to 63 s (24 atoms, 12 k-points, cell with vacuum) on 4 vCPUs (Intel Xeon), summing to 96 s.", "r²SCAN+rVV10 relaxation in a fixed cell, 7 runs (cell with vacuum): from 8 s (24 atoms, 6 k-points, 5 steps) to 35 s (36 atoms, 6 k-points, 4 steps) on 16 vCPUs, summing to 2.6 min.", "r²SCAN+rVV10 single point, 7 runs (cell with vacuum): from 7 s (24 atoms, 12 k-points) to 33 s (36 atoms, 12 k-points) on 16 vCPUs (Intel Xeon), summing to 2.6 min.", "r²SCAN+rVV10 single point, 4 runs (24 atoms, 4 k-points, cell with vacuum): 26 to 31 s each on 4 vCPUs (Intel Xeon), summing to 1.9 min.", "r²SCAN+rVV10 single point with band energies, 4 runs (36 atoms, cell with vacuum): from 45 s (12 k-points, bands at 20 k-points) to 66 s (12 k-points, bands at 17 k-points) on 16 vCPUs (Intel Xeon), summing to 3.8 min.", "r²SCAN+rVV10 single point with band energies, 2 runs (12 atoms, bands at 1 k-point): 9 s (45 k-points) and 9 s (30 k-points) on 4 vCPUs (Intel Xeon).", "HSE06 single point with band energies (12 atoms, 45 k-points, bands at 4 k-points): 8 s on 16 vCPUs (AMD EPYC).", "HSE06 single point, 4 runs (24 atoms, 4 k-points, cell with vacuum): 12 to 31 s each on 16 vCPUs (Intel Xeon), summing to 1.7 min.", "Together these used 5.0 vCPU-hours.", "These runs were for 4 cuts of its faces together."]}}